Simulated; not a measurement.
{"formula": "YCrNpO6", "space_group": "P-31c", "property": "magnetic ground state among collinear orders", "method": {"name": "r²SCAN+U (U = 1 eV on Cr and 1 eV on Np)", "program": "dft", "known_error": "On oxides and halides with a U in our tests, it told rightly whether a magnet has a net moment or is an antiferromagnet in 158 of 184, missed measured ordered moments by 0.3 μB on average, and gave an order to 10 of 11 that really have none."}, "notes": ["The moments are spins alone, and a site's is that within a sphere whose radius is about 0.4 of its atom's shortest bond.", "The values with spin–orbit coupling rest on a further run, with no atom moved and the spins started along c. All the others leave it out. A small change in an actinide's spin doesn't show that the coupling matters little.", "The moments on neptunium are the spins alone, without the orbital moment, which opposes the spin and is usually as large or larger. The real moments on neptunium, and their order, may be quite different, or they may vanish.", "In our tests on oxides, the gap in r²SCAN with a U missed measured ones by 0.5 eV on average, and was about as often too wide as too narrow.", "With spin–orbit coupling a gap in r²SCAN+U is usually too narrow, so it needn't be nearer the real one than the gap without."], "caution": "Some of these results are doubtful; see the notes after them.", "values": {"magnetic_order": "ferromagnetic", "kind_of_order_is_decided_in_this_method": false, "net_moment_μB_per_formula_unit": 4.0, "magnetisation_T": 0.4, "site_moments_μB": {"Cr": 2.37, "Np": 1.19, "O": -0.05}, "with_spin_orbit": {"sizes_of_spin_moments_μB": {"Cr": 2.37, "Np": 1.09}, "net_spin_moment_μB_per_formula_unit": 3.94}, "without_it_on_the_same_k_points": {"sizes_of_spin_moments_μB": {"Cr": 2.37, "Np": 1.19}, "net_spin_moment_μB_per_formula_unit": 4.0}, "list_of_orders": [{"order": "parallel spins", "energy_meV_per_magnetic_atom": 0}, {"order": "spins opposed in none of the Cr–Np pairs at 3.05 Å, half at 4.86 Å and none at 6.10 Å", "energy_meV_per_magnetic_atom": 0.3}, {"order": "spins opposed in none of the Cr–Np pairs at 3.05 Å, all at 4.86 Å and none at 6.10 Å", "energy_meV_per_magnetic_atom": 0.6}, {"order": "spins opposed in 1/3 of the Cr–Np pairs at 3.05 Å, none at 4.86 Å and 2/3 at 6.10 Å", "energy_meV_per_magnetic_atom": 13.3}, {"order": "spins opposed in all of the Cr–Np pairs at 3.05 Å, none at 4.86 Å and all at 6.10 Å (1.0 μB on Np)", "energy_meV_per_magnetic_atom": 40}, {"order": "Cr opposed to Np (spins opposed in all of the Cr–Np pairs at 3.05 Å, all at 4.86 Å and all at 6.10 Å) (0.9 μB on Np)", "energy_meV_per_magnetic_atom": 41}]}, "structure": {"cell": {"a": 5.282, "c": 9.726}, "sites": [["Y", "2b", 0, 0, 0], ["Cr", "2c", "1/3", "2/3", 0.25], ["Np", "2d", "2/3", "1/3", 0.25], ["O", "12i", 0.0118, 0.3579, 0.1383]], "relaxed_in": "r²SCAN+U (U = 1 eV on Cr and 1 eV on Np)", "starting_structure": "a calculated one from the Alexandria database"}, "ground_state": {"method": "r²SCAN+U", "program": "dft", "energy_above_hull_meV_per_atom": 35}, "notes_on_the_results": {"notes": ["By their coarse meshes of k-points, the list's energies can be several meV off.", "The magnetic order is undecided, since the lowest states are too close to rank with confidence. One of them has opposed spins and no net moment, and the values are for another.", "This is the lowest state found from 16 collinear starts. The list's distances and energies, per Cr or Np atom, are from rougher runs with fewer k-points, on the structure relaxed from parallel spins. With the full k-points, and relaxed only where that promised a gain, the best other state lies 0.3 meV per Cr or Np atom higher. The gap depends on the order: in r²SCAN+U and on the same k-points, another state, with opposed spins and no net moment, has a gap that is 0.12 eV wider. In the rougher runs, an opposed order at +0.6 meV per Cr or Np atom has a gap in r²SCAN+U that is 0.25 eV wider than parallel spins'. The list leaves out further states, from +13.3 up.", "The electrons with a U may settle in several states, and this is the lowest that a search found in this cell."]}}